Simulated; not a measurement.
{"formula": "Rb2CoH5", "space_group": "P4/mmm", "property": "relaxed structure and formation energy", "method": {"name": "r²SCAN", "program": "dft", "known_error": "On compounds other than oxides and halides in our tests, it missed measured formation enthalpies by 0.06 eV per atom and volumes by 1.6% on average. Its competing phases and elements may have used any of our builds. Put on one zero, their energies agreed within 0.13 meV per atom in nine of ten, but about one magnetic run in fifty ended in another state."}, "notes": ["A learned potential took the relaxation's first steps, and DFT finished it. No distortion of lower symmetry was looked for, except any that an order of spins or orbitals brings, so the crystal may be unstable against one.", "The hull is built from a list of measured and predicted phases of these elements, in the same method. Most of those were relaxed by a learned potential and then loosely by DFT, which in a few left the potential's cell as it was.", "In our tests the cohesive energies of 22 transition metals missed by 0.4 eV per atom on average, and a compound carries its elements' errors in proportion.", "The formation energy leaves out zero-point energy, which matters with so much hydrogen.", "A label such as H1 counts that element's sites, in the structure's order.", "The formation energy is relative to bcc Rb, ferromagnetic fcc Co (lower in r²SCAN than its usual form) and H₂ molecules.", "Our list of phases has no other structure of this formula, so none was compared."], "values": {"formation_energy_eV_per_atom": -0.177, "energy_above_hull_meV_per_atom": 65, "cohesive_energy_eV_per_atom": 2.41, "band_gap_eV": 0.92, "gap_is_direct": false, "least_direct_gap_eV": 0.98, "density_g_per_cm3": 3.02, "volume_Å3_per_atom": 16.12, "magnetic_order": "none", "dimensions_of_bonding": 3, "is_polar": false, "nearest_neighbours_Å": {"Co–H": 1.56, "Rb–H": 2.83}, "neighbours": {"Rb": "10 H (8 at 2.83 and 2 at 3.06 Å)", "Co": "6 H (4 at 1.56 and 2 at 1.72 Å) [CoH₆ octahedron, uneven bonds]", "H1": "2 Co at 1.72 Å (180° apart) and 4 Rb at 3.06 Å", "H2": "1 Co at 1.56 Å and 4 Rb at 2.83 Å"}, "shortest_distances_of_other_pairs_Å": {"Rb–Rb": 3.45, "Co–Co": 3.45, "Rb–Co": 3.51}, "lowest_mixture_of_other_formulas": [{"formula": "Rb3Co2H9", "space_group": "R3m", "share_of_atoms": 0.583, "formation_energy_eV_per_atom": -0.221, "structure_is_from": "our own calculations"}, {"formula": "Rb3CoH6", "space_group": "Fm-3m", "share_of_atoms": 0.417, "formation_energy_eV_per_atom": -0.272, "structure_is_from": "Alexandria"}], "energy_above_that_mixture_meV_per_atom": 65}, "structure": {"cell": {"a": 6.115, "c": 3.449}, "sites": [["Rb", "2e", 0, 0.5, 0.5], ["Co", "1a", 0, 0, 0], ["H", "1b", 0, 0, 0.5], ["H", "4j", 0.18, 0.18, 0]], "relaxed_in": "r²SCAN", "before_relaxation": {"source": "a calculated one, made by putting other elements into a structure from the Materials Project or the Crystallography Open Database and relaxing it with the learned potential PET-OMat", "space_group": "P4/mmm", "cell": {"a": 6.119, "c": 3.514}, "sites": [["Rb", "2e", 0, 0.5, 0.5], ["Co", "1a", 0, 0, 0], ["H", "1b", 0, 0, 0.5], ["H", "4j", 0.1811, 0.1811, 0]]}}, "notes_on_the_results": {"notes": ["Through its 6 H, Co shares corners with 2 Co (Co–H–Co 180°). That count leaves out Rb.", "No moments survive from a start with parallel spins.", "The band gap is indirect, from Z to A. The least direct gap lies at Z.", "At its size, the gap in r²SCAN is typically 20 to 40% too narrow, by our tests, and can be under half the real one."]}, "run_times": {"relaxation_and_ground_state": ["r²SCAN single point, 3 runs (8 atoms): from 6 s (300 k-points) to 15 s (72 k-points, spin-polarised) on 4 vCPUs (Intel Xeon), summing to 29 s.", "r²SCAN relaxation (8 atoms, 160 k-points, 5 steps): 9 s on 4 vCPUs (Intel Xeon).", "r²SCAN single point with band energies, 2 runs (8 atoms, 225 k-points): 7 s (bands at 20 k-points) and 13 s (bands at 119 k-points) on 4 vCPUs (Intel Xeon).", "Together these used 3.9 vCPU-minutes."]}}